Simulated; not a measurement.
{"property": "hyperfine couplings of a paramagnetic defect, as ESR and ENDOR would see them", "host": "α-Al₂O₃", "formula": "Al2O3", "defect": "As on a site of O", "symbol": "As_O", "charge": 0, "spin_S": "1/2", "method": "Every coupling is calculated by DFT, and not measured, in the plane-wave PAW program VASP 6.6.1 (a patched build), with the tensors as in Szász, Hornos, Marsman and Gali (Phys. Rev. B 88, 075202). Each is under its method's name: the screened hybrid HSE06; DD-PBE0, an unscreened hybrid with a share of 1/ε∞ = 0.322 of exact exchange (with ε∞ from r²SCAN in our DFT code); the meta-GGA r²SCAN; or the GGA PBEsol. With less exact exchange a trapped carrier tends to spread further. The cell has 190 sites, on r²SCAN's lattice from our DFT code, with the Γ point alone, a cutoff of 400 eV and the PAW files Al_GW, As_GW and O. The starting structure and the spin came from an earlier search over sites, shapes and spins, in r²SCAN and HSE06 in our DFT code. HSE06 relaxed it at that spin, aiming at forces under 0.05 eV/Å. Each method was then made self-consistent at that one structure and spin, from HSE06's orbitals. The contact term includes VASP's perturbative term for the core's polarisation at O, which VASP finds with a GGA's potential in every method. It leaves out the frozen core's polarisation at Al and As. The calculation is scalar-relativistic, with no spin–orbit coupling, and so has no g shift and no orbital term. It has no vibrations either. Nuclear spins, moments and abundances are from EasySpin's table, after Stone (IAEA INDC(NDS)-0658 and 0650).", "lab_check": "For nuclei other than transition-metal guests' own, the method passed its check against 73 measured couplings of 45 centres: HSE06's median error in a coupling's size was 7%, with 65 within 30%. DD-PBE0's was 7%, r²SCAN's 10% and PBEsol's 19%. HSE06's median error in 16 measured quadrupole couplings' sizes was 8%, and 58 of 71 centres had the point group of their source's model. Signs weren't checked, and many of the measured values were read from abstracts or from others' tables. Another 8 measured centres have no finished calculation.", "known_error": "In tests in HSE06 on a few centres, the largest coupling of the atom with the most spin changed by up to 7% in a cell twice as large (5 centres, in SiC, AlN, Si₃N₄ and HfO₂), by up to 3% with a higher cutoff and finer grids (9 centres), and by under 1% when relaxed further (10). In the first two of those tests, weaker couplings changed by up to 11% and 6%. All of those were at the Γ point. For five more centres in smaller cells of InGaZnO₄, In₂O₃ and ZnO, three of them at a mean-value point, the higher cutoff and finer grids changed none by over 4%. In narrower gaps the spin reaches further, and the errors are larger: for Se⁺ in Si, in PBEsol, 512 sites on a mesh changed the nearest Si's coupling by about 20%, and a weaker one by over a factor of two. Each PAW file was tested on a few small radicals or free ions, against all-electron X2C in PySCF in the same functional, with the coupling's operator by our own code. Each isotope below has VASP's error in a for the worst test with s-like spin, and for the worst with pure p or d spin, whose a comes from polarisation alone, where there was such a test. Those errors are percentages of the all-electron HSE06 value, and a positive one lies on the side away from zero. With p or d spin, much of r²SCAN's and PBEsol's difference from HSE06 in a is this error in the core's treatment, so b and the atoms' spins compare the functionals more fairly. The field gradients weren't tested in that way. Quadrupole couplings of B, Zn, Ga, Ge and In may be somewhat off. Searching 47 defects again, with three times the random moves, found a state that was over 0.1 eV lower at 5 of their 154 stable charges (3%), all in oxides.", "definitions": "Couplings are for H = S·A·I, with the state's whole spin S, and include the sign of the isotope's magnetic moment. The isotropic part a is the contact term. The axial part b is half of the dipolar principal value of largest size, so an axial tensor has a + 2b along its axis and a − b across it. At g = 2, 28.0 MHz splits a line by 1 mT. Vzz is the electric field gradient's principal value of largest size, and η is |Vxx − Vyy|/|Vzz|. In the methods other than HSE06, b and Vzz are from the principal values whose axes lie nearest to HSE06's. An atom's spin is the net spin, in electrons, of all the space that is nearer to it than to any other atom, so a vacancy's is shared among its neighbours. The parts by angular momentum are those within its PAW sphere, which misses much of a diffuse orbital and can take in some of a neighbour's. Places are in Å from the defect's middle. They and the axes are in the Cartesian frame of the primitive cell below. A small v is a vacancy.", "notes": ["The quadrupole coupling of Al may be somewhat too small, through its PAW file."], "structure_in_HSE06": {"in_words": "One As lies on a 4-fold site of O, with 4 Al at 2.15 to 2.28 Å and 4 O at 2.73 to 2.77 Å.", "atoms_as_element_x_y_z_spin": ["As 0.00 0.00 0.00 0.60", "Al -1.93 0.00 0.96 0.00", "Al 0.97 -1.66 -0.97 0.00", "Al 0.77 1.60 1.43 0.05", "Al 1.00 1.47 -1.43 0.05"]}, "spin_on_all_atoms_by_element": {"HSE06": {"Al": 0.12, "As": 0.59, "O": 0.29}, "DD-PBE0": {"Al": 0.12, "As": 0.6, "O": 0.28}, "r²SCAN": {"Al": 0.11, "As": 0.59, "O": 0.3}, "PBEsol": {"Al": 0.12, "As": 0.55, "O": 0.32}}, "isotopes": {"⁷⁵As": {"I": "3/2", "γ/2π_MHz/T": 7.315, "Q_barn": 0.314, "natural_abundance_percent": 100.0, "tests_on_radicals": {"with s-like spin": {"all_electron_a_in_HSE06_MHz": 1127, "VASP's_error_percent": {"HSE06": 2, "r²SCAN": -3, "PBEsol": 3}}, "with pure p spin": {"all_electron_a_in_HSE06_MHz": -25.0, "VASP's_error_percent": {"HSE06": 43, "r²SCAN": 218, "PBEsol": -30}}, "VASP's_error_in_b_in_HSE06_percent": 1}}, "²⁷Al": {"I": "5/2", "γ/2π_MHz/T": 11.103, "Q_barn": 0.1466, "natural_abundance_percent": 100.0, "tests_on_radicals": {"with s-like spin": {"all_electron_a_in_HSE06_MHz": 640, "VASP's_error_percent": {"HSE06": -1, "r²SCAN": -5, "PBEsol": 0}}, "with pure p spin": {"all_electron_a_in_HSE06_MHz": -118, "VASP's_error_percent": {"HSE06": 4, "r²SCAN": 11, "PBEsol": -4}}, "VASP's_error_in_b_in_HSE06_percent": 0}}, "¹⁷O": {"I": "5/2", "γ/2π_MHz/T": -5.774, "Q_barn": -0.0256, "natural_abundance_percent": 0.038, "tests_on_radicals": {"with s-like spin": {"all_electron_a_in_HSE06_MHz": -275, "VASP's_error_percent": {"HSE06": 3, "r²SCAN": 15, "PBEsol": 6}}, "with pure p spin": {"all_electron_a_in_HSE06_MHz": -58.8, "VASP's_error_percent": {"HSE06": 5, "r²SCAN": 69, "PBEsol": 19}}, "VASP's_error_in_b_in_HSE06_percent": 2}}}, "about_the_shells": "No symmetry was imposed on the runs. The approximate point group has those of the crystal's operations that keep the nearby atoms within 0.07 Å (0.2 Å in a flexible network, if its bonds match), and the main spins and their couplings within 15%, in HSE06 or on a mesh if one was run. Spins and tensors are averaged over it, since the supercell and its k-point often have less symmetry than the defect. Where they split like nuclei by more than that, the group found is too low. A shell is the nuclei of one element that lie about as far from the defect's middle and whose principal values match within about 5% of the largest, by symmetry or by chance. Its values are their mean, and its place, neighbours and axis are those of one of them. Only the defect's own atoms, those with the most spin and the most strongly coupled are given, and none that lies nearly as close to the defect's image in the next cell. The values are for one frozen structure, whose spin can be gathered on fewer atoms than ESR finds. A real centre that hops or tunnels between like distortions shows their average, and one on another of the host's sites may differ.", "approximate_point_group": "C2", "shells": [{"nucleus": "⁷⁵As", "count": 1, "role": "the defect's own and the one with the most spin in HSE06", "place_Å": "0.00 0.00 0.00", "neighbours": "4 Al at 2.15 to 2.28 Å", "spin_on_each_atom": {"HSE06": 0.595, "DD-PBE0": 0.603, "r²SCAN": 0.59, "PBEsol": 0.552}, "spin_in_its_sphere_in_HSE06": {"s": 0.006, "p": 0.376, "d": 0.003}, "isotropic_a_MHz": {"HSE06": 3.35, "r²SCAN": 13.5}, "axial_b_MHz": {"HSE06": 263, "DD-PBE0": 266, "r²SCAN": 263, "PBEsol": 246}, "principal_values_in_HSE06_MHz": [529, -260, -258], "axis_of_b_in_HSE06": "0.48 -0.28 0.83", "quadrupole_coupling_eQVzz/h_MHz": {"HSE06": 353, "DD-PBE0": 357, "r²SCAN": 347, "PBEsol": 333}, "η_in_HSE06": 0.05}, {"nucleus": "²⁷Al", "count": 2, "place_Å": "1.00 1.47 -1.43", "from_the_nearest_atom_with_the_most_spin_Å": 2.28, "neighbours": "5 O at 1.78 to 2.18 Å", "spin_on_each_atom": {"HSE06": 0.047, "DD-PBE0": 0.048, "r²SCAN": 0.046, "PBEsol": 0.045}, "spin_in_its_sphere_in_HSE06": {"s": 0.008, "p": 0.013, "d": 0.006}, "isotropic_a_MHz": {"HSE06": 69.5, "DD-PBE0": 70.4, "r²SCAN": 67.7, "PBEsol": 70.7}, "axial_b_MHz": {"HSE06": 6.7, "DD-PBE0": 6.83, "r²SCAN": 6.58, "PBEsol": 6.23}, "principal_values_in_HSE06_MHz": [82.9, 62.9, 62.7], "axis_of_b_in_HSE06": "0.56 0.61 -0.56", "quadrupole_coupling_eQVzz/h_MHz": {"HSE06": -12.9, "DD-PBE0": -12.9, "r²SCAN": -12.6, "PBEsol": -12.6}, "η_in_HSE06": 0.26}, {"nucleus": "¹⁷O", "count": 2, "place_Å": "-0.78 1.55 -2.16", "from_the_nearest_atom_with_the_most_spin_Å": 2.77, "neighbours": "4 Al at 1.88 to 1.98 Å", "spin_on_each_atom": {"HSE06": 0.069, "DD-PBE0": 0.069, "r²SCAN": 0.071, "PBEsol": 0.073}, "spin_in_its_sphere_in_HSE06": {"s": 0.006, "p": 0.043}, "isotropic_a_MHz": {"HSE06": -52.3, "DD-PBE0": -53.6, "r²SCAN": -55.5, "PBEsol": -48.2}, "core's_part_of_a_in_HSE06_MHz": 6.83, "axial_b_MHz": {"HSE06": -9.18, "DD-PBE0": -9.1, "r²SCAN": -9.69, "PBEsol": -9.55}, "principal_values_in_HSE06_MHz": [-70.7, -43.2, -43.1], "axis_of_b_in_HSE06": "0.27 -0.60 0.75", "quadrupole_coupling_eQVzz/h_MHz": {"HSE06": 2.04, "DD-PBE0": 2.04, "r²SCAN": 1.94, "PBEsol": 1.88}, "η_in_HSE06": 0.53}, {"nucleus": "²⁷Al", "count": 2, "place_Å": "0.97 -1.66 -0.97", "from_the_nearest_atom_with_the_most_spin_Å": 2.15, "neighbours": "5 O at 1.76 to 2.17 Å and 1 As at 2.15 Å", "spin_on_each_atom": {"HSE06": 0.004, "DD-PBE0": 0.004, "r²SCAN": 0.002, "PBEsol": 0.007}, "spin_in_its_sphere_in_HSE06": {"s": -0.003, "p": -0.003, "d": 0.001}, "isotropic_a_MHz": {"HSE06": -24.7, "DD-PBE0": -25.2, "r²SCAN": -26.3, "PBEsol": -18.9}, "axial_b_MHz": {"HSE06": 1.03, "DD-PBE0": 1.08, "r²SCAN": 0.97, "PBEsol": 0.85}, "principal_values_in_HSE06_MHz": [-26.3, -25.2, -22.6], "axis_of_b_in_HSE06": "-0.02 0.29 0.96", "quadrupole_coupling_eQVzz/h_MHz": {"HSE06": -18.8, "DD-PBE0": -19.0, "r²SCAN": -18.5, "PBEsol": -18.1}, "η_in_HSE06": 0.31}, {"nucleus": "¹⁷O", "count": 2, "place_Å": "-0.61 -1.42 -2.26", "from_the_nearest_atom_with_the_most_spin_Å": 2.74, "neighbours": "4 Al at 1.86 to 2.05 Å", "spin_on_each_atom": {"HSE06": 0.03, "DD-PBE0": 0.029, "r²SCAN": 0.032, "PBEsol": 0.035}, "spin_in_its_sphere_in_HSE06": {"s": 0.002, "p": 0.019}, "isotropic_a_MHz": {"HSE06": -12.3, "DD-PBE0": -12.6, "r²SCAN": -13.8, "PBEsol": -11.2}, "core's_part_of_a_in_HSE06_MHz": 3.31, "axial_b_MHz": {"HSE06": -4.47, "DD-PBE0": -4.35, "r²SCAN": -5.03, "PBEsol": -5.07}, "principal_values_in_HSE06_MHz": [-21.2, -7.93, -7.74], "axis_of_b_in_HSE06": "0.09 0.68 0.73", "quadrupole_coupling_eQVzz/h_MHz": {"HSE06": 3.5, "DD-PBE0": 3.54, "r²SCAN": 3.38, "PBEsol": 3.22}, "η_in_HSE06": 0.2}, {"nucleus": "²⁷Al", "count": 2, "place_Å": "3.20 0.07 3.47", "from_the_nearest_atom_with_the_most_spin_Å": 4.72, "neighbours": "6 O at 1.86 to 1.97 Å", "spin_on_each_atom": {"HSE06": 0.006, "DD-PBE0": 0.005, "r²SCAN": 0.006, "PBEsol": 0.007}, "spin_in_its_sphere_in_HSE06": {"s": 0.001, "p": 0.003, "d": 0.001}, "isotropic_a_MHz": {"HSE06": 12.9, "DD-PBE0": 12.2, "r²SCAN": 14.4, "PBEsol": 16.6}, "axial_b_MHz": {"HSE06": 1.39, "DD-PBE0": 1.35, "r²SCAN": 1.47, "PBEsol": 1.56}, "principal_values_in_HSE06_MHz": [15.7, 11.6, 11.5], "axis_of_b_in_HSE06": "0.76 -0.01 0.65", "quadrupole_coupling_eQVzz/h_MHz": {"HSE06": 1.91, "DD-PBE0": 1.93, "r²SCAN": 1.8, "PBEsol": 1.79}, "η_in_HSE06": 0.2}, {"nucleus": "¹⁷O", "count": 2, "place_Å": "-2.56 1.47 0.04", "from_the_nearest_atom_with_the_most_spin_Å": 2.96, "neighbours": "4 Al at 1.85 to 1.95 Å", "spin_on_each_atom": {"HSE06": 0.016, "DD-PBE0": 0.016, "r²SCAN": 0.017, "PBEsol": 0.018}, "spin_in_its_sphere_in_HSE06": {"s": 0.001, "p": 0.01}, "isotropic_a_MHz": {"HSE06": -8.68, "DD-PBE0": -8.93, "r²SCAN": -9.34, "PBEsol": -7.75}, "core's_part_of_a_in_HSE06_MHz": 1.6, "axial_b_MHz": {"HSE06": -2.33, "DD-PBE0": -2.3, "r²SCAN": -2.56, "PBEsol": -2.47}, "principal_values_in_HSE06_MHz": [-13.3, -6.36, -6.34], "axis_of_b_in_HSE06": "0.81 -0.57 -0.16", "quadrupole_coupling_eQVzz/h_MHz": {"HSE06": -2.6, "DD-PBE0": -2.61, "r²SCAN": -2.55, "PBEsol": -2.46}, "η_in_HSE06": 0.76}, {"nucleus": "¹⁷O", "count": 2, "place_Å": "1.63 -0.08 -2.29", "from_the_nearest_atom_with_the_most_spin_Å": 2.82, "neighbours": "4 Al at 1.80 to 2.17 Å", "spin_on_each_atom": {"HSE06": 0.012, "DD-PBE0": 0.011, "r²SCAN": 0.012, "PBEsol": 0.013}, "spin_in_its_sphere_in_HSE06": {"s": 0.001, "p": 0.008}, "isotropic_a_MHz": {"HSE06": -8.37, "DD-PBE0": -8.57, "r²SCAN": -8.57, "PBEsol": -7.76}, "core's_part_of_a_in_HSE06_MHz": 1.24, "axial_b_MHz": {"HSE06": -2.1, "DD-PBE0": -2.08, "r²SCAN": -2.25, "PBEsol": -2.19}, "principal_values_in_HSE06_MHz": [-12.6, -6.39, -6.15], "axis_of_b_in_HSE06": "0.68 -0.29 -0.67", "quadrupole_coupling_eQVzz/h_MHz": {"HSE06": 2.29, "DD-PBE0": 2.3, "r²SCAN": 2.19, "PBEsol": 2.12}, "η_in_HSE06": 0.84}], "agreement_between_methods": {"about": "Each is against HSE06. The overlap is 1 − Σ|s − s′|/Σ(|s| + |s′|) over all atoms, and is 1 where their spins are the same. The counts and the mean are over the shells above that have a principal value of 5 MHz or more in HSE06, and the mean is of the changes' sizes, in the principal value whose axis lies nearest to that of HSE06's largest.", "DD-PBE0": {"overlap_of_the_atoms'_spins": 0.99, "shells_with_the_same_sign_of_a": "7 of 8", "same_strongest_shell": true, "mean_change_in_the_largest_principal_value_percent": 2}, "r²SCAN": {"overlap_of_the_atoms'_spins": 0.98, "shells_with_the_same_sign_of_a": "8 of 8", "same_strongest_shell": true, "mean_change_in_the_largest_principal_value_percent": 6}, "PBEsol": {"overlap_of_the_atoms'_spins": 0.95, "shells_with_the_same_sign_of_a": "8 of 8", "same_strongest_shell": true, "mean_change_in_the_largest_principal_value_percent": 9}}, "host_crystal": {"space_group": "R-3c", "primitive_cell_Å": ["-4.7596 0.0000 0.0000", "2.3798 -4.1219 0.0000", "-2.3798 1.3740 4.3321"], "supercell_matrix": [[-2, -3, -1], [0, 2, -1], [3, 0, -1]], "nearest_image_Å": 12.7}, "run_times": ["a rough start in PBEsol or PBEsol+U, an HSE06 relaxation, and the couplings in HSE06 and then in the three other methods, in VASP (190 atoms): 2,964 s on 16 vCPUs (AMD EPYC)."]}